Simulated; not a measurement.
{"formula": "CoMn5O12", "space_group": "C2/m", "property": "refractive index and optical absorption", "method": {"name": "r²SCAN+U+rVV10 by independent particles, moved to HSE06's gap, without excitons, local fields, phonons or spin–orbit coupling", "program": "dft", "known_error": "We have no test on magnets, and in our tests on 54 other crystals with direct gaps over 1.2 eV, it missed the refractive index measured below the gap by 3% on average."}, "notes": ["In a magnet one shift for all transitions is crude, and those within an ion's own shell, which colour many such crystals, are missing. Local fields would lower the index and the absorption most for light polarised perpendicular to its layers. In our tests on four layered semiconductors, that index less the one within the layers was 0.2 to 0.6 too high, so a large birefringence may be half the real one, and a small one many times too small or of the wrong sign.", "The onsets share the error of HSE06's gap. In our tests on 44 magnetic insulators of 3d metals, HSE06 missed the measured gap, mostly an edge of absorption, by 0.7 eV on average, and was usually too wide.", "Coordinates of k are in the reciprocal axes of the conventional cell.", "The remaining notes are on the crystal's structure and ground state.", "In our tests on oxides, the gap in r²SCAN with a U missed measured ones by 0.5 eV on average, and was about as often too wide as too narrow.", "r²SCAN+U+rVV10 can choose the wrong magnetic order, or give one to a crystal that really has none."], "structure": {"cell": {"a": 4.944, "b": 8.564, "c": 8.955, "beta": 79.4}, "sites": [["Co", "2a", 0, 0, 0], ["Mn", "2d", 0, 0.5, 0.5], ["Mn", "4g", 0, 0.3333, 0], ["Mn", "4h", 0, 0.1667, 0.5], ["O", "4i", 0.2028, 0, 0.3922], ["O", "4i", 0.3663, 0, 0.8933], ["O", "8j", 0.1298, 0.1654, 0.1067], ["O", "8j", 0.2025, 0.3332, 0.3921]], "relaxed_in": "r²SCAN+U+rVV10 (U = 2.3 eV on Co and 1.7 eV on Mn)", "starting_structure": "a calculated one from the Alexandria database"}, "values": {"refractive_index_at_long_wavelengths": 2.57, "electronic_permittivity": 6.63, "refractive_index_at_589_nm": 2.78, "refractive_index_at_589_nm_by_polarisation": {"perpendicular to the ab plane": 2.33, "along a": 2.98, "along b": 2.98}, "birefringence_at_long_wavelengths": 0.549, "birefringence_at_589_nm": 0.648, "abbe_number": 8.6, "onset_of_direct_absorption_at_1_per_μm_eV": 2.92, "onset_above_band_gap_eV": 0.2, "onset_of_direct_absorption_at_10_per_μm_eV": 3.1, "direct_absorption_at_589_nm_per_μm": 0, "efficiency_of_an_ideal_solar_cell_0.5_μm_thick_by_direct_absorption_percent": 5.1}, "ground_state": {"method": "r²SCAN+U+rVV10", "program": "dft", "energy_above_hull_meV_per_atom": 97, "magnetic_order": "ferromagnetic"}, "notes_on_the_results": {"notes": ["Every transition is moved up by 0.98 eV, which makes the least direct gap 2.92 eV, as in HSE06. The band gap in HSE06 is 2.72 eV, and without phonons nothing is absorbed between the two.", "The transition across r²SCAN+U+rVV10's least direct gap, at a point near k = (0.23, 0.77, 0.11), is weak: its Kane energy 2|p|²/m is 0.18 eV, as a mean over polarisations. The first transition at that point whose mean Kane energy is 1 eV or more lies 1.17 eV higher.", "The polarisations' onsets lie close together: their spread, from where one reaches 1 per μm to where all do, is 0.02 eV.", "Up to 10 eV, the mean ε₂, smoothed, has peaks of 12 at 4.5 eV, 11 at 5.1 eV and 8.8 at 6.2 eV.", "Sunlight (AM1.5G) offers 3.8 mA/cm² above the band gap of 2.72 eV, of which a film 500 nm thick on a mirror, with no reflection at its front, absorbs 2.3 by direct transitions. With only the radiative loss of a perfect absorber with that gap, a film's efficiency would be 5.1%."]}, "run_times": {"this_property": ["HSE06 single point with band energies, 2 runs (18 atoms, 45 k-points, bands at 11 k-points, spin-polarised): 6.1 to 9.1 min each on 16 vCPUs.", "PBEsol+U single point, 2 runs (18 atoms, 18 k-points, spin-polarised): 8 to 10 s each on 4 vCPUs (AMD EPYC).", "PBEsol+U search for the lowest filling of the orbitals (18 atoms, 18 k-points, spin-polarised, light settings): 57 s on 4 vCPUs (AMD EPYC).", "r²SCAN+U+rVV10 single point with independent-particle optics, 2 runs (18 atoms, 256 k-points, spin-polarised): 81 s (1 k-point for the optics, 55 empty bands) and 20 min (76 empty bands) on 16 vCPUs (AMD EPYC).", "Together these used 9.8 vCPU-hours."]}}